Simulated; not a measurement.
{"formula": "FeGe", "space_group": "P6/mmm", "property": "relaxed structure and ground state", "method": {"name": "optB88-vdW", "program": "VASP 6.6.1", "in_general": "The crystal is relaxed with density functional theory in VASP, a plane-wave PAW code, using optB88-vdW, a nonlocal van der Waals functional, with spin. DFT starts from a learned potential's guess (PET-MAD or PET-OMat) where that lies near the starting structure, and from the starting structure too where the guess goes far. A few collinear magnetic orders are tried wherever a moment survives, and the relaxation keeps the starting symmetry unless such an order lowers it. All this is at 0 K, for perfectly ordered crystals, without zero-point energy, spin–orbit coupling or a Hubbard U. VASP gives the energies, forces and stresses, and our own optimiser moves the atoms and the cell, with the stress corrected for the finite cutoff.", "caveats": ["This functional's exchange is a GGA's, which makes a magnetic insulator's gap far too narrow, or closes it. In our test rev-vdW-DF2 gave NiCl₂ 1.0 eV, where HSE06 gave 4.2."]}, "notes": ["This functional's exchange is a GGA's, which makes a magnetic insulator's gap far too narrow, or closes it. In our test rev-vdW-DF2 gave NiCl₂ 1.0 eV, where HSE06 gave 4.2."], "structure": {"cell": {"a": 4.961, "c": 4.047}, "sites": [["Fe", "3f", 0.5, 0, 0], ["Ge", "1a", 0, 0, 0], ["Ge", "2d", "1/3", "2/3", 0.5]], "relaxed_in": "optB88-vdW", "starting_structure": "a calculated one from the Materials Project", "before_relaxation": {"space_group": "P6/mmm", "cell": {"a": 4.998, "c": 4.116}, "sites": [["Fe", "3f", 0.5, 0, 0], ["Ge", "1a", 0, 0, 0], ["Ge", "2d", "1/3", "2/3", 0.5]]}}, "values": {"volume_Å3_per_atom": 14.38, "density_g_per_cm3": 7.42, "formation_energy_eV_per_atom": -0.092, "band_gap_eV": 0.0, "magnetic_order": "antiferromagnetic", "net_spin_moment_μB_per_formula_unit": 0.0, "largest_atomic_spin_moment_μB": 1.49}, "notes_on_the_results": {"notes": ["Relaxed FeGe: space group P6/mmm, 6 atoms in the primitive cell, 14.38 Å³ per atom, 7.42 g/cm³", "Neighbours: Fe has 6 Ge at 2.48 Å and 4 Fe at 2.48 Å. Ge1 has 6 Fe at 2.48 Å. Ge2 has 6 Fe at 2.48 Å and 3 Ge at 2.86 Å.", "Formation energy: −0.092 eV per atom, from ferromagnetic bcc Fe (space group Im-3m) and Ge (space group Fd-3m).", "Magnetism: antiferromagnetic, with no net moment. Spins are parallel out to 2.48 Å, and opposed in all of the Fe–Fe pairs at 4.05 Å and in none at 4.30 Å. The spins form alternating (001) layers, 4.0 Å apart. The moments within atomic spheres, whose radii are about 0.4 of each atom's shortest bond and so grow with it, are Fe ±1.49, Ge1 ±0.08 μB.", "This is the lowest state found from 14 collinear starts. On the structure relaxed from parallel spins, rougher runs with fewer k-points give the states these energies in meV per Fe, by the share of Fe–Fe pairs that are opposed: this order (none at 2.48 Å, all at 4.03 Å and none at 4.30 Å), −12.3; parallel, 0; 1/3 at 2.48 Å, all at 4.03 Å and 2/3 at 4.30 Å, +70; 1/3 at 2.48 Å, none at 4.03 Å and 2/3 at 4.30 Å, +76. With each relaxed and with the full k-points, this state lies 10.0 meV per Fe below parallel spins. The list leaves out further states, from +102 up.", "Band gap (optB88-vdW): none, so it is a metal. The density of states at the Fermi level, averaged over about 0.1 eV, is 0.77 per eV per atom."]}, "run_times": {"this_calculation": ["VASP, optB88-vdW single point, 19 runs: from 48 s (6 atoms, 392 k-points, light settings) to 11 min (12 atoms, 192 k-points, spin-polarised, light settings) on 16 vCPUs, summing to 78 min.", "The learned potential PET-OMat, finite-difference Hessian to precondition DFT's relaxation, 6 runs: from 9 s (6 atoms) to 10 s (12 atoms) on 4 vCPUs (AMD EPYC), summing to 56 s.", "VASP, optB88-vdW relaxation, 6 runs (spin-polarised): from 3.1 min (6 atoms, 288 k-points, 3 steps) to 41 min (12 atoms, 144 k-points, 6 steps) on 16 vCPUs, summing to 81 min.", "VASP, optB88-vdW single point with band energies (12 atoms, 320 k-points, bands at 88 k-points, spin-polarised): 15 min on 16 vCPUs (AMD EPYC).", "Together these used 46 vCPU-hours."]}}